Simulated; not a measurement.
{"formula": "LuRuGa2", "space_group": "P2_1/m", "property": "Bader charges", "method": {"name": "r²SCAN, with Bader's analysis of the density", "program": "our DFT code", "known_error": "In our tests on over 100 crystals, our DFT code's and VASP's mean charges of an element differed by 0.01 e in the median, and by about 0.3 e at most, in perchlorates, where our DFT code's match a calculation with all the electrons."}, "notes": ["A Bader charge is not an oxidation state: in a salt it's usually smaller, and in an alloy it also counts how the atoms share the space.", "Our own script averages the atoms' charges, and gives any maximum of the density on a bond between two like atoms of a non-metal or metalloid to those atoms.", "Electrons between the atoms, as in an electride, count as an atom's unless the density has a maximum there."], "values": {"mean_charges_e": {"Lu": 1.59, "Ru": -1.13, "Ga": -0.23}, "mean_basin_volumes_Å3": {"Lu": 14.6, "Ru": 20.8, "Ga": 16.9}}, "structure": {"cell": {"a": 4.398, "b": 6.254, "c": 5.289, "beta": 108}, "sites": [["Lu", "2e", 0.0566, 0.25, 0.1511], ["Ru", "2e", 0.8652, 0.25, 0.6007], ["Ga", "4f", 0.4077, 0.0499, 0.7257]], "relaxed_in": "r²SCAN", "starting_structure": "a calculated one from the Open Quantum Materials Database"}, "ground_state": {"method": "r²SCAN", "program": "our DFT code", "energy_above_hull_meV_per_atom": 19, "magnetic_order": "none"}, "run_times": {"this_property": ["Our DFT code, r²SCAN single point with Bader charges (8 atoms, 630 k-points): 22 s on 16 vCPUs (Intel Xeon)."]}}